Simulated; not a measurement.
{"formula": "Ba2Bi2Si4O13", "space_group": "C2/c", "property": "refractive index and optical absorption", "method": {"name": "r²SCAN with spin–orbit coupling, by independent particles, with the shift that would give HSE06's gap without the coupling, and without excitons, local fields or phonons", "program": "dft", "known_error": "In our tests it missed 15 measured gaps of compounds of Tl, Pb or Bi by 0.4 eV on average, mostly too low, and eight refractive indices were 4% too high."}, "notes": ["Each transition is smeared by 0.1 eV, which limits how well an onset is placed.", "The remaining notes are on the crystal's structure and ground state.", "With spin–orbit coupling a gap in r²SCAN is usually too narrow, so it needn't be nearer the real one than the gap without."], "caution": "The crystal's structure or ground state is in some doubt; see the notes after the results.", "structure": {"cell": {"a": 13.244, "b": 5.481, "c": 17.111, "beta": 102.69}, "sites": [["Ba", "8f", 0.1763, 0.0057, 0.3273], ["Bi", "8f", 0.1205, 0.0425, 0.0777], ["Si", "8f", 0.061, 0.4435, 0.6793], ["Si", "8f", 0.1318, 0.4673, 0.4516], ["O", "4e", 0, 0.6308, 0.25], ["O", "8f", 0.0248, 0.391, 0.9044], ["O", "8f", 0.1052, 0.2819, 0.1897], ["O", "8f", 0.1083, 0.1783, 0.4555], ["O", "8f", 0.152, 0.2449, 0.6844], ["O", "8f", 0.1694, 0.4073, 0.0381], ["O", "8f", 0.2124, 0.4946, 0.8915]], "relaxed_in": "r²SCAN", "starting_structure": "a guess, made by putting other elements into another crystal's structure, and relaxing or resizing it with learned potentials"}, "values": {"refractive_index_at_long_wavelengths": 1.87, "electronic_permittivity": 3.49, "refractive_index_at_589_nm": 1.91, "refractive_index_at_589_nm_by_polarisation": {"nearly perpendicular to the bc plane": 1.87, "at 6° from c": 1.92, "along b": 1.92}, "birefringence_at_long_wavelengths": 0.046, "birefringence_at_589_nm": 0.052, "abbe_number": 31, "onset_of_direct_absorption_at_1_per_μm_eV": 4.75, "onset_above_band_gap_eV": 0.07, "onset_of_direct_absorption_at_10_per_μm_eV": 4.81, "direct_absorption_at_589_nm_per_μm": 0, "efficiency_of_an_ideal_solar_cell_0.5_μm_thick_by_direct_absorption_percent": 0.0}, "ground_state": {"method": "r²SCAN", "program": "dft", "energy_above_hull_meV_per_atom": 0, "magnetic_order": "none"}, "notes_on_the_results": {"notes": ["Every transition is moved up by 0.76 eV, which without the coupling would make the least direct gap 5.33 eV, as in HSE06. The coupling narrows r²SCAN's least direct gap by 0.57 eV, to 3.99 eV, which the shift makes 4.75 eV. It narrows r²SCAN's band gap by 0.55 eV, and the same change turns the 5.23 eV in HSE06 into 4.68 eV.", "Up to 12 eV, the mean ε₂, smoothed by 0.1 eV, has peaks of 2.9 at 5.1 eV, 3.4 at 6.6 eV and 3.2 at 8.6 eV.", "Without the coupling, by the same functional and shift, absorption would reach 1 per μm at 5.33 eV, which is 0.10 eV above its band gap of 5.23 eV; the index at 589 nm would be 1.88; the Abbe number would be 37.4; a film's efficiency would be 0.0%.", "The remaining notes are on the crystal's structure and ground state.", "The ground state's band edges weren't searched for again with spin–orbit coupling, so its gap with that may be too wide.", "Without spin–orbit coupling, a wide gap in r²SCAN of an oxide of Bi is typically within about 10% of the measured edge of absorption."]}, "run_times": {"this_property": ["r²SCAN single point (42 atoms, 25 k-points): 12 s on 16 vCPUs (AMD EPYC).", "HSE06 single point with band energies (42 atoms, 12 k-points, bands at 5 k-points): 53 s on 16 vCPUs (AMD EPYC).", "r²SCAN+SOC single point with band energies (42 atoms, 25 k-points, with a search for the band edges over many further k-points): 61 s on 16 vCPUs (AMD EPYC).", "r²SCAN+SOC single point with independent-particle optics (42 atoms, 36 k-points, 288-point k-mesh for the optics, 584 bands): 15 min on 16 vCPUs (AMD EPYC).", "r²SCAN single point with independent-particle optics, 2 runs (42 atoms, 36 k-points, 292 bands): 56 s (k·p interpolation between the k-points) and 2.2 min (288-point k-mesh for the optics) on 16 vCPUs (AMD EPYC).", "Together these used 5.5 vCPU-hours."]}}